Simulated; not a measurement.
{"formula": "AgPu(PO4)2", "space_group": "P-1", "property": "band gap", "method": {"name": "HSE06, without phonons or spin–orbit coupling", "program": "dft", "known_error": "We have no test on such magnets, and in our tests on four magnetic dioxides of actinides HSE06 missed the measured gap by 0.3 eV on average."}, "notes": ["Whether the gap is direct is judged in the zone of the magnetic cell, which is twice as large as the crystal's primitive cell and folds its bands.", "HSE06 with spin–orbit coupling isn't set up here for magnets.", "Spin–orbit coupling, which is left out, splits a partly filled f shell, and may change this gap markedly.", "The remaining notes are on the crystal's structure and ground state.", "A partly filled 5f shell has several states in r²SCAN, and a calculation can end in one that is up to 0.1 eV per atom above the lowest, with another gap and another ranking of the magnetic orders. An order of the 5f electrons can distort a crystal far more here than it really does: in our tests it strained a cubic one by 3.5%.", "r²SCAN puts the filled 5f levels of plutonium too high and the empty ones too low, so the real gap may be much wider than r²SCAN's, as it was by 1.5 to 2 eV in our tests of three dioxides.", "r²SCAN can choose the wrong magnetic order, or give one to a crystal that really has none."], "caution": "The crystal's structure or ground state is in some doubt; see the notes after the results.", "structure": {"cell": {"a": 4.736, "b": 5.512, "c": 7.562, "alpha": 78.89, "beta": 87.09, "gamma": 65.6}, "sites": [["Ag", "1a", 0, 0, 0], ["Pu", "1b", 0, 0, 0.5], ["P", "2i", 0.361, 0.3115, 0.7369], ["O", "2i", 0.2287, 0.2533, 0.9179], ["O", "2i", 0.264, 0.2116, 0.5837], ["O", "2i", 0.2746, 0.8418, 0.2541], ["O", "2i", 0.279, 0.6175, 0.6817]], "relaxed_in": "r²SCAN", "starting_structure": "a calculated one from the Alexandria database"}, "values": {"band_gap_eV": 2.3, "gap_type": "indirect", "least_direct_gap_eV": 2.36, "band_gap_with_spin_orbit_eV": null}, "ground_state": {"method": "r²SCAN", "program": "dft", "energy_above_hull_meV_per_atom": 45, "band_gap_eV": 0.88, "magnetic_order": "antiferromagnetic", "kind_of_order_is_decided_in_this_method": false}, "notes_on_the_results": {"notes": ["The remaining notes are on the crystal's structure and ground state.", "The crystal's relaxation began in space group C2/m with 12 atoms in the primitive cell, and didn't keep that symmetry.", "The ground state's moments on plutonium are the spins alone, without the orbital moments that spin–orbit coupling brings. The real moments on plutonium, and their order, may be quite different, or they may vanish.", "Against the structure on which the magnetic orders were first compared, the lowest one's relaxation strains the crystal by up to 11.4% and shifts atoms by up to 0.41 Å.", "A further run with spin–orbit coupling ended with markedly other moments than the ground state's, which may or may not be the coupling's doing."]}, "run_times": {"this_property": ["HSE06 single point with band energies, 2 runs (24 atoms, 24 k-points, bands at 5 k-points, spin-polarised): 7.3 to 13 min each on 16 vCPUs.", "PBEsol+U single point, 2 runs (24 atoms, 8 k-points, spin-polarised): 22 to 43 s each on 4 vCPUs (Intel Xeon).", "PBEsol+U search for the lowest filling of the orbitals (24 atoms, 8 k-points, spin-polarised, light settings): 97 s on 4 vCPUs (Intel Xeon).", "Together these used 5.7 vCPU-hours."]}}